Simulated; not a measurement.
{"formula": "Pt2CuGe", "space_group": "Cmcm", "property": "electric field gradients and quadrupole couplings", "method": {"name": "r²SCAN", "program": "dft", "known_error": "These runs use's own PAW data, which differ from the ground state's."}, "notes": ["The gradients are for atoms at rest. Vzz is the tensor's principal value of largest size. A coupling is the size of eQVzz/h, for the isotope's tabulated quadrupole moment Q (Stone, IAEA, INDC(NDS)-0833, 2021).", "Spin–orbit coupling is left out, which can move the gradients at and beside Pt. In our tests it moved some heavy elements' by next to nothing, and Bi's in Bi₂Se₃ by over half.", "We haven't compared a gradient at Pt with measurement, so the known error doesn't cover it."], "caution": "Some of these results are doubtful; see the notes after them.", "values": {"sites": {"Pt": {"Vzz_1e21_V_per_m2": -19.4, "asymmetry": 0.35, "Vzz_axis": "along c (towards a neighbouring Pt)"}, "Cu": {"Vzz_1e21_V_per_m2": 1.17, "asymmetry": 0.77, "isotope": "63Cu", "quadrupole_coupling_size_MHz": 6.2, "highest_NQR_line_MHz": 3.39}, "Ge": {"Vzz_1e21_V_per_m2": -5.35, "asymmetry": 0.24, "isotope": "73Ge", "quadrupole_coupling_size_MHz": 25.4, "highest_NQR_line_MHz": 4.21}}}, "structure": {"cell": {"a": 3.567, "b": 12.42, "c": 5.471}, "sites": [["Pt", "8f", 0, 0.118, 0.0011], ["Cu", "4c", 0, 0.506, 0.25], ["Ge", "4c", 0, 0.2877, 0.25]], "relaxed_in": "r²SCAN", "starting_structure": "a guess, made by putting other elements into another crystal's structure, and relaxing or resizing it with learned potentials"}, "ground_state": {"method": "r²SCAN", "program": "dft", "energy_above_hull_meV_per_atom": 0, "magnetic_order": "none"}, "notes_on_the_results": {"notes": ["By Löwdin's projections in the DFT code, Pt's d orbitals hold 9.06 electrons, and dxy + dx²−y² − (dxz + dyz)/2 − dz² is +0.09, with z along the axis of Vzz. These counts move charge from anions to cations, so they compare only between sites with like neighbours, and to about 0.03 electron. A positive imbalance makes Vzz more positive, but uneven p orbitals, which aren't counted, often outweigh it.", "The gradient at Pt is what is left of large parts that cancel.", "At Cu and Ge, a coarser mesh of k-points may change the gradient by up to a quarter, or by 0.04 × 10²¹ V/m² where it is small."]}, "run_times": {"this_property": ["r²SCAN single point with electric field gradients (8 atoms, 3,300 k-points): 2.2 min on 4 vCPUs (Intel Xeon).", "r²SCAN single point with electric field gradients on a coarser k-mesh as a check (8 atoms, 1,512 k-points): 68 s on 4 vCPUs (Intel Xeon).", "r²SCAN single point (8 atoms, 756 k-points): 41 s on 4 vCPUs (AMD EPYC).", "Together these used 16 vCPU-minutes."]}}